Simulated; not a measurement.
{"material": "amorphous Al₅₄La₃₁Si₁₅ oxide", "nominal_atomic_percent": {"Al": 20.97, "La": 12.04, "O": 61.17, "Si": 5.83}, "how_its_cells_were_made": "The learned potential PET-MAD-S 1.6 cooled 6 melts of about 101 atoms (starting temperature 3400 to 3900 K) at 75 to 86 K/ps, with its pressure corrected to DFT's, to 45% of their starting temperature, and then to 300 K in a few ps. VASP, in r²SCAN+rVV10 without spin, then relaxed each glass's atoms and volume at 0 K. Springs kept the hot anions from pairing. So fast a quench leaves more disorder than a real glass has, and the composition may really crystallise or unmix.", "cell": "Number 6 of 6. One cell's values scatter about the glass's.", "atoms_in_the_cell": {"Al": 20, "La": 12, "O": 60, "Si": 6}, "structure": {"method": "A learned potential's quench, last relaxed in r²SCAN+rVV10 by our DFT code.", "cubic_cell_side_angstrom": 10.983, "positions_angstrom": {"Al": [[4.52, 7.17, 2.68], [7.75, 0.49, 5.47], [6.08, 0.63, 10.83], [2.45, 3.11, 0.31], [10.67, 0.01, 7.03], [4.25, 4.82, 3.96], [9.82, 2.57, 5.43], [1.1, 9.64, 1.11], [5.81, 8.09, 9.31], [6.94, 5.85, 9.42], [1.43, 4.18, 7.03], [5.17, 10.1, 3.68], [10.31, 1.01, 2.71], [10.31, 10.83, 9.89], [1.23, 3.14, 4.16], [1.4, 7.25, 7.73], [9.63, 8.22, 8.28], [9.72, 8.36, 0.4], [4.27, 9.4, 0.84], [6.06, 0.12, 7.97]], "La": [[7.51, 6.23, 1.72], [2.85, 10.41, 9.06], [7.42, 5.36, 5.2], [8.26, 2.69, 8.26], [3.41, 6.04, 10.19], [10.63, 5.31, 10.02], [9.99, 8.25, 4.85], [1.46, 6.21, 2.6], [6.98, 1.94, 2.76], [4.08, 7.28, 6.16], [4.54, 2.62, 6.59], [1.97, 10.25, 4.17]], "O": [[1.39, 6.69, 9.39], [6.56, 10.97, 4.22], [4.39, 0.53, 7.87], [8.39, 8.49, 1.62], [8.38, 1.84, 4.51], [0.58, 10.89, 2.22], [0.99, 8.06, 3.96], [10.96, 1.78, 4.13], [1.01, 0.84, 7.92], [9.72, 7.57, 9.88], [5.05, 4.83, 5.57], [9.59, 2.36, 1.77], [2.64, 1.83, 4.41], [6.13, 9.25, 7.87], [0.21, 8.1, 1.22], [3.96, 3.65, 10.57], [6.37, 7.7, 5.65], [5.22, 8.79, 2.31], [5.9, 3.25, 8.76], [4.51, 10.9, 10.92], [4.35, 0.51, 2.91], [9.94, 9.99, 8.36], [8.73, 3.79, 6.25], [8.96, 10.84, 2.78], [9.51, 1.24, 6.65], [2.72, 9.39, 1.58], [8.6, 6.7, 3.85], [1.58, 4.64, 0.34], [2.79, 3.26, 7.52], [1.8, 1.99, 10.12], [9.29, 10.16, 0.17], [2.73, 2.34, 1.83], [4.83, 3.06, 3.46], [6.75, 1.18, 6.77], [4.06, 9.39, 4.82], [6.99, 0.46, 9.38], [3.54, 6.63, 4.01], [10.2, 1.58, 9.6], [5.64, 5.78, 2.99], [0.85, 10.18, 10.43], [6.93, 10.86, 1.21], [4.39, 8.47, 10.26], [2.52, 4.36, 3.82], [0.32, 3.57, 8.41], [3.51, 6.67, 1.35], [8.17, 7.64, 7.5], [10.97, 4.2, 3.14], [5.5, 6.53, 8.49], [8.13, 4.12, 2.99], [2.63, 8.5, 7.62], [6.17, 4.94, 10.78], [8.37, 4.93, 9.06], [7.05, 7.41, 10.33], [1.99, 5.84, 6.87], [9.57, 5.09, 1.13], [10.78, 7.59, 7.15], [6.16, 2.33, 0.31], [0.21, 10.14, 5.66], [0.46, 3.53, 5.73], [8.09, 9.79, 6.05]], "Si": [[8.31, 10.11, 1.52], [9.62, 3.92, 2.29], [0.69, 2.07, 8.97], [7.17, 8.61, 6.68], [3.63, 1.97, 3.1], [5.55, 3.49, 10.32]]}}, "density": {"method": "The volume that VASP's r²SCAN+rVV10 gave after the learned potential's quench.", "known_error": "It was 4% from the measured density (root mean square) in 45 oxide glasses and dense films.", "g_per_cm3": 4.18}, "thermal_conductivity": {"method": "Calculated by the harmonic theory of Allen and Feldman, in r²SCAN+rVV10 without spin, by our plane-wave PAW DFT code. That relaxed the cell's atoms again at its volume, to 0.003 eV/Å, and found its force constants by perturbation theory, at 500 eV and Γ. They were interpolated to 4×4×4 wavevectors, with the long-ranged forces of the Born charges. A mode's diffusivity sums its couplings to the others by the heat flux, and we gave that sum's delta function a Gaussian's standard deviation of 1.3 meV, which is four spacings of the lower half of the modes. The modes have Bose–Einstein statistics, and the structure is frozen at every temperature. Anharmonicity, the long free paths of sound waves, any electrons' heat and a film's interfaces are left out.", "known_error": "It usually reads low, and it failed its check on films. For about 55 bulk oxide glasses at room temperature, it gave a median 0.8 of the measured value, and 0.65 to 1.1 for eight in ten. About a quarter of those were measured as diffusivities, which we multiplied by our own heat capacities. For 19 oxide and nitride films the median was 0.8 too, but that range was 0.5 to 1.6, and it predicted the changes between one laboratory's films no better than assuming none. In–Zn and In–Ga–Zn oxides read 0.45 to 0.75, and no oxide of Hf or Zr could be checked. Other temperatures are nearly unchecked, and the cold values can be much lower still, as Si₃N₄'s was at 100 K.", "at_300_k_w_per_m_k": 0.814, "along_x_y_and_z_at_300_k_w_per_m_k": [0.834, 0.875, 0.734], "by_temperature_w_per_m_k": {"100 K": 0.393, "150 K": 0.554, "200 K": 0.67, "250 K": 0.754, "300 K": 0.814, "400 K": 0.891, "500 K": 0.935, "600 K": 0.963}}, "dielectric_response": {"method": "Perturbation theory in r²SCAN+rVV10 by our DFT code, on a shifted 2×2×2 mesh, with the ions' part from the harmonic modes at Γ. One soft mode can dominate that part in a cell.", "known_error": "These weren't themselves checked against measurements. In 356 oxide cells both constants were a median 2% above those of a method in VASP, whose static constant erred by about 25% against measured oxides. That one was 1.6 to 1.8 times too high for five of nine films with much La or Zr, and only 0.4 to 0.6 of the four highest measured constants, those of Nb₂O₅, SrTa₂O₆, LaLuO₃ and a bismuth borate.", "electronic_dielectric_constant": 3.14, "static_dielectric_constant": 11.7, "mean_born_charges_e": {"Al": 2.7, "La": 3.95, "O": -2.01, "Si": 3.15}}, "run_times": ["r²SCAN+rVV10 relaxation, perturbation theory with a field and Allen–Feldman sums in our DFT code (98 atoms): 394 s on 16 vCPUs (AMD EPYC)."]}